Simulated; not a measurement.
{"formula": "NbRuB3", "space_group": "Cmcm", "property": "magnetic ground state among collinear orders", "method": {"name": "r²SCAN", "program": "dft", "known_error": "On metals with no moment on V to Ni or in an f shell in our tests, it told rightly whether a magnet has a net moment or is an antiferromagnet in 4 of 7, gave moments to 7 of 18 that have no magnetic order, and made weak magnets' moments several times too large. Its competing phases and elements may have used one too. Put on one zero, their energies agreed within 0.13 meV per atom in nine of ten, but about one magnetic run in fifty ended in another state."}, "notes": ["The moments are spins alone, and a site's is that within a sphere whose radius is about 0.4 of its atom's shortest bond."], "values": {"magnetic_order": "antiferromagnetic", "kind_of_order_is_decided_in_this_method": false, "net_moment_μB_per_formula_unit": 0.0, "site_moments_μB": {"Ru": [0.22, -0.22]}}, "structure": {"cell": {"a": 3.343, "b": 18.376, "c": 3.068}, "sites": [["Nb", "4c", 0, 0.0736, 0.25], ["Ru", "4c", 0, 0.7993, 0.25], ["B", "4c", 0, 0.375, 0.25], ["B", "4c", 0, 0.4752, 0.25], ["B", "4c", 0, 0.6786, 0.25]], "relaxed_in": "r²SCAN", "starting_structure": "a calculated one from the Alexandria database"}, "ground_state": {"method": "r²SCAN", "program": "dft", "energy_above_hull_meV_per_atom": 0}, "notes_on_the_results": {"notes": ["The magnetic order is undecided, since the lowest states are too close to rank with confidence. The values are for one of them. Spins are parallel out to 7.36 Å, and opposed in all of the Ru–Ru pairs at 7.53 Å and in none at 8.06 Å. The spins form (010) layers 1.8 to 7.4 Å apart, two up and two down. Only some starts reach its moments, and DFT often gives such a metal moments that the real one lacks, so this one's may not be real.", "This is the lowest state found from ten collinear starts. With the two compared states relaxed and with the full k-points, this state lies 1.1 meV per Ru below the state without moments."]}}